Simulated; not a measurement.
{"formula": "Hf2Cr3Fe", "space_group": "C2/m", "property": "relaxed structure and formation energy", "method": {"name": "r²SCAN", "program": "dft", "known_error": "On magnetic metals in our tests, it missed measured formation enthalpies by 0.08 eV per atom and volumes by 2% on average. Its competing phases and elements may have used any of our builds. Put on one zero, their energies agreed within 0.13 meV per atom in nine of ten, but about one magnetic run in fifty ended in another state."}, "notes": ["A learned potential took the relaxation's first steps, and DFT finished it. No distortion of lower symmetry was looked for, except any that an order of spins or orbitals brings, so the crystal may be unstable against one.", "The values with spin–orbit coupling rest on a further run, with no atom moved and the spins started along c. All the others leave it out.", "The hull is built from a list of measured and predicted phases of these elements, in the same method. Most of those were relaxed by a learned potential and then loosely by DFT, which in a few left the potential's cell as it was.", "In our tests the cohesive energies of 22 transition metals missed by 0.4 eV per atom on average, and a compound carries its elements' errors in proportion.", "The states at the Fermi level are averaged over about 0.1 eV.", "A label such as Cr1 counts that element's sites, in the structure's order.", "Our list of phases has no other structure of this formula, so none was compared.", "r²SCAN puts the magnetic metals Cr, Fe and Co too low in energy beside many of their compounds, so one that has been made can seem unstable, most of all where that element is among its competing phases. In our tests, the formation energies of CoSb, Co₂P, Zr₂Co, HfCo₂, FeGe, FeSi and Cr₃Si lay about 0.1 to 0.2 eV per atom above measured ones, but those of Pt's alloys with Cr or Fe (CrPt₃, FePt, FePt₃ and Fe₃Pt) lay about as far below.", "r²SCAN can give a metal moments that are too large, or that the real one lacks, and can choose the wrong order."], "structure": {"cell": {"a": 8.434, "b": 5.147, "c": 4.968, "beta": 122.53}, "sites": [["Hf", "4i", 0.3746, 0, 0.6256], ["Cr", "2a", 0, 0, 0], ["Cr", "4e", 0.25, 0.25, 0], ["Fe", "2c", 0, 0, 0.5]], "relaxed_in": "r²SCAN", "before_relaxation": {"source": "a calculated one from the Alexandria database", "space_group": "R-3m", "cell": {"a": 4.923, "c": 12.457}, "sites": [["Hf", "6c", 0, 0, 0.3748], ["Cr", "9d", 0.5, 0, 0.5], ["Fe", "3a", 0, 0, 0]]}}, "values": {"formation_energy_eV_per_atom": 0.042, "energy_above_hull_meV_per_atom": 105, "cohesive_energy_eV_per_atom": 4.6, "band_gap_eV": 0.0, "states_at_fermi_level_per_eV_per_atom": 0.57, "unenhanced_sommerfeld_coefficient_mJ_per_K2_per_mol_of_atoms": 1.35, "density_g_per_cm3": 10.39, "volume_Å3_per_atom": 15.16, "magnetic_order": "ferrimagnetic", "kind_of_order_is_decided_in_this_method": true, "net_moment_μB_per_formula_unit": 2.54, "formation_energy_with_spin_orbit_eV_per_atom": 0.037, "band_gap_with_spin_orbit_eV": 0.0, "states_at_fermi_level_with_spin_orbit_per_eV_per_atom": 0.58, "dimensions_of_bonding": 3, "is_polar": false, "nearest_neighbours_Å": {"Cr–Cr": 2.47, "Cr–Fe": 2.48, "Hf–Fe": 2.87}, "neighbours": {"Hf": "3 Fe (1 at 2.87 and 2 at 2.97 Å), 9 Cr at 2.88 to 3.01 Å and 4 Hf (1 at 2.98, 2 at 3.13 and 1 at 3.14 Å)", "Cr1": "4 Cr at 2.47 Å, 2 Fe at 2.48 Å and 6 Hf at 3.01 Å [icosahedron]", "Cr2": "4 Cr (2 at 2.47 and 2 at 2.57 Å), 2 Fe at 2.58 Å and 6 Hf (2 at 2.88, 2 at 2.97 and 2 at 2.98 Å) [icosahedron]", "Fe": "6 Cr (2 at 2.48 and 4 at 2.58 Å) and 6 Hf (2 at 2.87 and 4 at 2.97 Å) [icosahedron]"}, "lowest_mixture_of_other_formulas": [{"formula": "Cr", "share_of_atoms": 0.5}, {"formula": "HfFe2", "space_group": "Fd-3m", "share_of_atoms": 0.25, "formation_energy_eV_per_atom": -0.256, "structure_is_from": "the Materials Project"}, {"formula": "Hf", "share_of_atoms": 0.25}], "energy_above_that_mixture_meV_per_atom": 105}, "notes_on_the_results": {"notes": ["The crystal's relaxation began in space group R-3m with 6 atoms in the primitive cell, and didn't keep that symmetry.", "The formation energy is relative to hcp Hf, antiferromagnetic bcc Cr and ferromagnetic bcc Fe."]}, "run_times": {"relaxation_and_ground_state": ["The learned potential PET-OMat, first guess at the structure, which DFT may not use (6 atoms): 10 s on 4 vCPUs (AMD EPYC).", "r²SCAN single point, 20 runs: from 9 s (6 atoms, 5×5×5 k-mesh, spin-polarised) to 84 s (12 atoms, 256 k-points, spin-polarised, light settings) on 4 vCPUs (AMD EPYC), summing to 8.5 min.", "r²SCAN single point, 7 runs (spin-polarised): from 16 s to 28 s (both of those: 12 atoms, 256 k-points, light settings) on 16 vCPUs (AMD EPYC), summing to 2.5 min.", "r²SCAN relaxation, 7 runs (6 atoms, spin-polarised): from 9 s (432 k-points, 5 steps) to 38 s (10×10×10 k-mesh, 6 steps) on 16 vCPUs (AMD EPYC), summing to 2.4 min.", "r²SCAN single point (12 atoms, 256 k-points, spin-polarised, light settings): 71 s on 16 vCPUs (AMD EPYC).", "r²SCAN single point (6 atoms, 100 k-points, spin-polarised): 37 s on 4 vCPUs (AMD EPYC).", "r²SCAN single point with band energies (6 atoms, 10×10×10 k-mesh, bands at 629 k-points, spin-polarised): 27 s on 16 vCPUs (AMD EPYC).", "r²SCAN single point with density of states (6 atoms, 6×6×6 k-mesh, 12×12×12 k-mesh for the density of states, spin-polarised): 13 s on 16 vCPUs (AMD EPYC).", "r²SCAN+SOC single point with density of states (6 atoms, 6×6×6 k-mesh, 12×12×12 k-mesh for the density of states): 43 s on 16 vCPUs (AMD EPYC).", "Together these used 2.6 vCPU-hours."]}}